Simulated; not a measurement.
{"formula": "AgBSe2", "space_group": "I-42d", "property": "doping limits", "method": {"name": "r²SCAN supercells of the charged native defects, at one k-point, corrected for their size, and set against HSE06's band edges", "program": "VASP 6.6.1, with our DFT code for the band edges and the permittivity, and pydefect 0.10.1 for the correction", "known_error": "Where two crystals' limits differed by 0.75 eV or more, the one with the lower value had reached the higher measured carrier density in 26 of 26 p-type pairs, mostly against three oxides, and 36 of 47 n-type ones, and in wide gaps the limits can be too hopeful by 0.7 eV or more."}, "notes": ["The limits are from vacancies of Ag, B and Se; interstitial Ag, B and Se; the antisites Se on Ag, Se on B, Ag on Se and B on Se. Net charges are in brackets, with any spin. With its electrons paired, each is taken at its usual charges, or, if it has none, at growing charges of both signs, up to one that is too great for it, and beyond 4 only as far as its ions' full charges lead. Unpaired electrons are tried where one of those states has a level for them. A listed state needn't be the defect's stable one anywhere in the gap, and at a high charge may include carriers that the host traps beside it. The supercell has 48 atoms, and its images lie 10.2 Å apart. There, at one mean-value k-point, away from Γ, VASP relaxed 42 defect structures with PBEsol, and then, with r²SCAN, each defect's best at each charge that it held. A relaxation stops, often at its first step in the second functional, once it is predicted to gain under 4 meV more in the first or 8 meV in the second, and that gain is counted. One that runs out of steps may have up to 50 meV left. The size correction (after Kumagai and Oba) uses a static permittivity of 9.3 to 10.8 by axis.", "A limit is the Fermi level at which the first of these native defects costs nothing, and says nothing of whether a dopant dissolves or is shallow.", "The remaining notes are on the crystal's structure and ground state.", "r²SCAN puts Cu's and Ag's filled d levels too high, so such a compound's gap is typically 0.6 to 1.1 eV too narrow, and can close."], "caution": "Some of these results are doubtful; see the notes after them.", "values": {"host_band_gap_eV": 2.62, "p_type_limit_above_valence_band_eV": null, "n_type_limit_below_conduction_band_eV": 2.06, "growth_for_these_limits": "the only one that competing phases leave"}, "structure": {"cell": {"a": 5.79, "c": 9.119}, "sites": [["Ag", "4a", 0, 0, 0], ["B", "4b", 0, 0, 0.5], ["Se", "8d", 0.3302, 0.25, 0.125]], "relaxed_in": "r²SCAN", "starting_structure": "a calculated one from the Alexandria database"}, "ground_state": {"method": "r²SCAN", "program": "our DFT code", "energy_above_hull_meV_per_atom": 54, "magnetic_order": "none"}, "notes_on_the_results": {"notes": ["Aligned by the mean electrostatic potential, HSE06's valence-band top lies 0.35 eV below r²SCAN's, and its conduction-band bottom 0.13 eV above r²SCAN's, whose gap is 2.13 eV with the supercell's settings. The chemical potentials are bounded by the crystal's competing phases, calculated in our DFT code with r²SCAN at 0 K. Any lower form of its own formula is ignored. These energies put the crystal 54 meV per atom above its competing phases of other formulas, so it is taken as level with them, which narrows the chemical potentials' range or fixes them. No growth is in equilibrium with so unstable a crystal. Its own atoms' chemical potentials are on average 0.05 eV higher than those that are used, and one element's may be many times that, which could shift a limit either way.", "p-type limit: not settled, since the whole cell rearranged around the Se vacancy (2+) and interstitial B (3+), which might pin first. The structures that did settle put it at −0.76 eV or more, counted from the valence-band top into the gap. Only with the Fermi level at that value would Se on B (3+) cost nothing. This is with chemical potentials, counted from the elements at 0 K, of −0.15 eV for Ag, −0.37 eV for B and −0.11 eV for Se, in equilibrium with solid BSe from our own calculations, solid BSe₂ from the Materials Project and solid Ag₈BSe₆ (structure by analogy). The limit depends on how stable solid BSe really is, for which only a predicted structure was used.", "In that growth, with the Fermi level at the valence-band top, the formation energies, in the order in which the donors would pin it, are 2.27 eV for Se on B (3+), 1.64 eV for Se on B (2+, spin 1/2), 2.51 eV for Ag on Se (3+), 1.89 eV for Ag on Se (2+, spin 1/2), 0.96 eV for interstitial Ag (+), 1.14 eV for Se on Ag (+), 1.21 eV for Se on B (+), 1.50 eV for Ag on Se (+) and 2.42 eV for B on Se (+). Where a defect costs more at a greater charge, by these energies it never takes that charge with the Fermi level in the gap. Se on B (3+) has 4 Se at 2.44 to 2.69 Å, where B had 4 Se at 2.09 Å, and 2 Se atoms have moved 0.6 to 0.7 Å away from the defect's site.", "n-type limit: 2.06 eV, counted from the conduction-band bottom into the gap. With the Fermi level there, the Ag vacancy (−) costs nothing. This is in the same growth. The limit depends on how stable solid BSe and solid Ag₈BSe₆ really are, for which only a predicted structure was used.", "In that growth, with the Fermi level at the conduction-band bottom, the formation energies, in the order in which the acceptors would pin it, are −2.06 eV for the Ag vacancy (−), −4.44 eV for the B vacancy (3−), −2.72 eV for the B vacancy (2−, spin 1/2), −0.24 eV for the Se vacancy (3−, spin 1/2), −0.05 eV for the Se vacancy (2−), 0.99 eV for Ag on Se (3−), 1.82 eV for Ag on Se (4−, spin 1/2), 1.02 eV for Ag on Se (2−, spin 1/2), 0.65 eV for the Se vacancy (−, spin 1/2), 1.25 eV for B on Se (−) and 1.39 eV for Ag on Se (−). Where a defect costs more at a greater charge, by these energies it never takes that charge with the Fermi level in the gap. For interstitial Se (2−), a lower form of Ag on Se (3−), B on Se (3−) and B on Se (2−) there is only a rough estimate from PBEsol, by which each would pin the Fermi level later. Around the Ag vacancy (−), its 4 nearest Se (at first 2.66 Å away) move about 0.15 Å inwards.", "HSE06 often falls short in a gap this wide. DD-RSH-CAM, a hybrid whose exact exchange follows the crystal's screening in r²SCAN, puts the band edges 2.8 eV apart, by our DFT code and without spin–orbit coupling. With its edges in place of HSE06's, the same defects would give an n-type limit of 2.19 eV. In our tests on four oxides and nitrides, published n-type limits lay within about 0.2 eV of DD-RSH-CAM's, and three p-type ones between the two hybrids'.", "Se on Ag (3+), Se on Ag (2+), B on Se (3+) and B on Se (2+) are left out, since each doesn't hold that charge here, and takes electrons from the valence band or from distant atoms. Whether a defect holds a charge was tested only in PBEsol or r²SCAN, so a state that is left out might be held with the Fermi level between r²SCAN's band edge and HSE06's. A hole or an electron in a wide orbital that is made of a band's own states is taken to move with that band's edge from r²SCAN to HSE06. The formation energies above include that change, which is 0.71 eV for Se on B (3+), 0.35 eV for Se on B (2+, spin 1/2), 0.71 eV for Ag on Se (3+), 0.35 eV for Ag on Se (2+, spin 1/2) and 0.35 eV for the B vacancy (2−, spin 1/2)."]}, "run_times": {"this_property": ["Our DFT code, r²SCAN single point (8 atoms, 75 k-points): 8 s on 4 vCPUs (Intel Xeon Platinum 8488C).", "Our DFT code, HSE06 single point with band energies (8 atoms, 75 k-points, bands at 5 k-points): 72 s on 16 vCPUs (Intel Xeon).", "Our DFT code, r²SCAN single point with band energies (8 atoms, 5×5×5 k-mesh, bands at 4 k-points): 7 s on 4 vCPUs (Intel Xeon).", "Our DFT code, r²SCAN DFPT Γ-point phonons, permittivity and Born charges with their ground state (8 atoms, 5×5×5 k-mesh, further k-points of its own for the field's response): 32 s on 16 vCPUs (AMD EPYC).", "pydefect, finite-size charge corrections, 62 runs: 2 to 3 s each on 4 vCPUs, summing to 2.5 min.", "Our DFT code, r²SCAN DFPT permittivity and Born charges with their ground state (8 atoms, 5×5×5 k-mesh, further k-points of its own for the field's response): 13 s on 16 vCPUs (AMD EPYC).", "Our DFT code, RPA@r²SCAN dielectric matrix at one q-point with its ground state (8 atoms, 4 k-points, 638 empty bands, 150 eV screening cutoff): 14 s on 16 vCPUs (Intel Xeon).", "Our DFT code, DD-RSH-CAM single point (8 atoms, 75 k-points): 36 s on 16 vCPUs (Intel Xeon).", "Our DFT code, DD-RSH-CAM's screened stand-in single point with band energies (8 atoms, 75 k-points, bands at 5 k-points): 70 s on 16 vCPUs (Intel Xeon).", "Its runs, timed or not, include those on the perfect crystal, and any on an element, but not those behind its hull of competing phases."]}}